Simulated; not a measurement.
{"material": "amorphous Ta₁O₂.₁₄N₀.₂₄ on GaN", "family": "amorphous insulators on GaN and silicon carbide", "design": {"channel": "GaN", "host": "Ta", "guest": null, "share": 0.5, "nitrogen": 0.1}, "what": "one periodic stack of amorphous Ta₁O₂.₁₄N₀.₂₄ and GaN(0001), with two interfaces", "formula": "Ga120Ta30H18N128O72", "method": "Quenched from the melt with the learned potential PET-MAD, and partly relaxed in r²SCAN with the channel's inner planes held. The barriers use this stack's line-up, HSE06 edges for the channel, and dielectric-dependent PBE0 edges for the vibrating glass. The channel is two mirrored halves, whose backs are capped with hydrogen and face each other across a gap.", "check_against_measurements": {"summary": "Barriers for holes were compared with 18 photoemission values from three groups, mostly of simple oxides on GaN. A change of insulator within one group's values was 0.63 eV off, against 1.03 eV for predicting no change, but among the metal oxides alone it was hardly better than predicting no change. Barriers for electrons failed the same check (1.6 eV off, no better than no change), and oxynitrides, the interface's own dipole and the other properties are unchecked.", "properties": {"barrier for holes": {"bar": "missed, with an error in a change of 0.63 eV, where 0.5 was allowed and predicting no change gives 1.03", "least_change_taken_as_resolved": "0.65 eV"}}, "failed": {"barrier for electrons": "an error in a change of 1.63 eV, against a bar of 0.50 and 1.60 for predicting no change"}}, "known_limit": "Against 12 measured cases on GaN and SiC, ten of this method's conduction edges were within about 0.8 eV, as often high as low. MgO's was about 3 eV too low, and that of an oxide of Al and Ti 1.5 eV too high. So a change in the barrier for electrons between insulators was no better than predicting none.", "caveats": ["By our own rule, a cell is partly crystallised if its cations' strongest Bragg peak is over half a perfect crystal's. Glassy ones have 0.15 to 0.4 of it, and some lie between.", "The hybrid's gaps of these glasses can miss those of real films by about 2 eV either way. Silica's is 9.9 eV against a measured 8.9 (Afanas'ev and Stesmans, 2000), and MgO's barriers on GaN are 2.3 eV for holes and 0.1 for electrons, against a measured 1.2 and 2.8 (Supardan and colleagues, 2019)."], "against_photoemission": "This very pair wasn't compared. In the check's Ta₂O₅ on GaN, the insulator's conduction edge over the channel's valence edge is 0.78 eV above one group's measured value, and the barrier for holes is 0.44 eV above one group's measured value. Nitrogen moves the valence edge, and this design may miss by another amount.", "quench_ps": 13.8, "partly_crystallised": false, "strongest_bragg_peak_of_the_cations": 0.363, "barriers_ev": {"electrons": 0.948, "holes": 0.683}, "r2scan_gap_at_one_k_point_ev": 2.141, "largest_force_left_ev_angstrom": 0.424, "structure_from_learned_potential": {"lattice_angstrom": [[9.567, 5.524, 0.0], [-9.567, 5.524, 0.0], [0.0, 0.0, 46.673]], "sites_fractional": [["Ga", 0.9987, 0.495, 0.6013], ["Ga", 0.1686, 0.8324, 0.5989], ["Ga", 0.0016, 0.0006, 0.601], ["Ga", 0.1643, 0.3342, 0.6031], ["Ga", 0.3344, 0.6661, 0.6004], ["Ga", 0.3326, 0.1687, 0.5991], ["Ga", 0.5022, 0.4998, 0.5996], ["Ga", 0.6648, 0.8311, 0.6005], ["Ga", 0.4999, 0.9957, 0.6017], ["Ga", 0.6666, 0.329, 0.6003], ["Ga", 0.8343, 0.6661, 0.5988], ["Ga", 0.8333, 0.1677, 0.603], ["N", 0.1663, 0.6629, 0.5868], ["N", 0.3355, 0.0013, 0.5879], ["N", 0.1656, 0.1691, 0.5875], ["N", 0.333, 0.4972, 0.5881], ["N", 0.5008, 0.8327, 0.5865], ["N", 0.5023, 0.333, 0.5863], ["N", 0.6677, 0.6672, 0.5864], ["N", 0.8329, 0.9998, 0.5887], ["N", 0.6652, 0.1627, 0.5873], ["N", 0.8319, 0.4966, 0.5871], ["N", 0.0018, 0.8352, 0.5865], ["N", 0.9986, 0.3305, 0.5872], ["Ga", 0.1664, 0.6654, 0.5453], ["Ga", 0.3345, 0.0004, 0.5455], ["Ga", 0.1661, 0.1676, 0.5456], ["Ga", 0.3326, 0.499, 0.5459], ["Ga", 0.5003, 0.8335, 0.5452], ["Ga", 0.501, 0.3336, 0.545], ["Ga", 0.6667, 0.667, 0.5449], ["Ga", 0.8332, 0.0005, 0.5462], ["Ga", 0.6668, 0.1659, 0.5458], ["Ga", 0.8332, 0.499, 0.5453], ["Ga", 0.0003, 0.8342, 0.545], ["Ga", 0.9998, 0.3327, 0.5458], ["N", 0.0, 0.5, 0.5318], ["N", 0.1667, 0.8333, 0.5318], ["N", 0.0, 0.0, 0.5318], ["N", 0.1667, 0.3333, 0.5318], ["N", 0.3333, 0.6667, 0.5318], ["N", 0.3333, 0.1667, 0.5318], ["N", 0.5, 0.5, 0.5318], ["N", 0.6667, 0.8333, 0.5318], ["N", 0.5, 0.0, 0.5318], ["N", 0.6667, 0.3333, 0.5318], ["N", 0.8333, 0.6667, 0.5318], ["N", 0.8333, 0.1667, 0.5318], ["Ga", 0.0, 0.5, 0.4899], ["Ga", 0.1667, 0.8333, 0.4899], ["Ga", 0.0, 0.0, 0.4899], ["Ga", 0.1667, 0.3333, 0.4899], ["Ga", 0.3333, 0.6667, 0.4899], ["Ga", 0.3333, 0.1667, 0.4899], ["Ga", 0.5, 0.5, 0.4899], ["Ga", 0.6667, 0.8333, 0.4899], ["Ga", 0.5, 0.0, 0.4899], ["Ga", 0.6667, 0.3333, 0.4899], ["Ga", 0.8333, 0.6667, 0.4899], ["Ga", 0.8333, 0.1667, 0.4899], ["N", 0.1667, 0.6667, 0.4761], ["N", 0.3333, 1.0, 0.4761], ["N", 0.1667, 0.1667, 0.4761], ["N", 0.3333, 0.5, 0.4761], ["N", 0.5, 0.8333, 0.4761], ["N", 0.5, 0.3333, 0.4761], ["N", 0.6667, 0.6667, 0.4761], ["N", 0.8333, 1.0, 0.4761], ["N", 0.6667, 0.1667, 0.4761], ["N", 0.8333, 0.5, 0.4761], ["N", 0.0, 0.8333, 0.4761], ["N", 1.0, 0.3333, 0.4761], ["Ga", 0.1667, 0.6667, 0.4342], ["Ga", 0.3333, 1.0, 0.4342], ["Ga", 0.1667, 0.1667, 0.4342], ["Ga", 0.3333, 0.5, 0.4342], ["Ga", 0.5, 0.8333, 0.4342], ["Ga", 0.5, 0.3333, 0.4342], ["Ga", 0.6667, 0.6667, 0.4342], ["Ga", 0.8333, 1.0, 0.4342], ["Ga", 0.6667, 0.1667, 0.4342], ["Ga", 0.8333, 0.5, 0.4342], ["Ga", 0.0, 0.8333, 0.4342], ["Ga", 1.0, 0.3333, 0.4342], ["N", 0.0, 0.5, 0.4205], ["N", 0.1667, 0.8333, 0.4205], ["N", 0.0, 0.0, 0.4205], ["N", 0.1667, 0.3333, 0.4205], ["N", 0.3333, 0.6667, 0.4205], ["N", 0.3333, 0.1667, 0.4205], ["N", 0.5, 0.5, 0.4205], ["N", 0.6667, 0.8333, 0.4205], ["N", 0.5, 0.0, 0.4205], ["N", 0.6667, 0.3333, 0.4205], ["N", 0.8333, 0.6667, 0.4205], ["N", 0.8333, 0.1667, 0.4205], ["Ga", 0.0, 0.5, 0.3786], ["Ga", 0.1667, 0.8333, 0.3786], ["Ga", 0.0, 0.0, 0.3786], ["Ga", 0.1667, 0.3333, 0.3786], ["Ga", 0.3333, 0.6667, 0.3786], ["Ga", 0.3333, 0.1667, 0.3786], ["Ga", 0.5, 0.5, 0.3786], ["Ga", 0.6667, 0.8333, 0.3786], ["Ga", 0.5, 0.0, 0.3786], ["Ga", 0.6667, 0.3333, 0.3786], ["Ga", 0.8333, 0.6667, 0.3786], ["Ga", 0.8333, 0.1667, 0.3786], ["N", 0.1667, 0.6667, 0.3649], ["N", 0.3333, 1.0, 0.3649], ["N", 0.1667, 0.1667, 0.3649], ["N", 0.3333, 0.5, 0.3649], ["N", 0.5, 0.8333, 0.3649], ["N", 0.5, 0.3333, 0.3649], ["N", 0.6667, 0.6667, 0.3649], ["N", 0.8333, 1.0, 0.3649], ["N", 0.6667, 0.1667, 0.3649], ["N", 0.8333, 0.5, 0.3649], ["N", 0.0, 0.8333, 0.3649], ["N", 1.0, 0.3333, 0.3649], ["H", 0.3333, 1.0, 0.343], ["H", 0.1667, 0.1667, 0.343], ["H", 0.3333, 0.5, 0.343], ["H", 0.5, 0.8333, 0.343], ["H", 0.6667, 0.6667, 0.343], ["H", 0.6667, 0.1667, 0.343], ["H", 0.8333, 0.5, 0.343], ["H", 0.0, 0.8333, 0.343], ["H", 1.0, 0.3333, 0.343], ["Ga", 0.9988, 0.5068, 0.9995], ["Ga", 0.1714, 0.8376, 0.0034], ["Ga", 0.0018, 0.0001, 0.9972], ["Ga", 0.1645, 0.3395, 0.9974], ["Ga", 0.3308, 0.6689, 0.0003], ["Ga", 0.3338, 0.1669, 0.9994], ["Ga", 0.4962, 0.4976, 0.0018], ["Ga", 0.6698, 0.8351, 0.0012], ["Ga", 0.4995, 0.9989, 0.0001], ["Ga", 0.6636, 0.3336, 0.0018], ["Ga", 0.832, 0.6688, 0.0013], ["Ga", 0.836, 0.1722, 1.0], ["N", 0.1652, 0.6677, 0.0151], ["N", 0.3383, 0.0046, 0.0151], ["N", 0.1657, 0.1714, 0.0114], ["N", 0.3294, 0.5005, 0.014], ["N", 0.5013, 0.8334, 0.0137], ["N", 0.4966, 0.3314, 0.0144], ["N", 0.6638, 0.6648, 0.0147], ["N", 0.8389, 0.0061, 0.0129], ["N", 0.6667, 0.1669, 0.0132], ["N", 0.8316, 0.5013, 0.0144], ["N", 0.0001, 0.8358, 0.0138], ["N", 0.0015, 0.3403, 0.0133], ["Ga", 0.1664, 0.666, 0.0562], ["Ga", 0.3349, 0.0014, 0.0562], ["Ga", 0.1663, 0.1677, 0.0543], ["Ga", 0.3319, 0.4996, 0.0555], ["Ga", 0.5, 0.8331, 0.0555], ["Ga", 0.4991, 0.3327, 0.0559], ["Ga", 0.6661, 0.6661, 0.0561], ["Ga", 0.8352, 0.0014, 0.0551], ["Ga", 0.6668, 0.1663, 0.0554], ["Ga", 0.8338, 0.5003, 0.0559], ["Ga", 0.9997, 0.8342, 0.0557], ["Ga", 0.0011, 0.3348, 0.0551], ["N", 0.0, 0.5, 0.0694], ["N", 0.1667, 0.8333, 0.0694], ["N", 0.0, 0.0, 0.0694], ["N", 0.1667, 0.3333, 0.0694], ["N", 0.3333, 0.6667, 0.0694], ["N", 0.3333, 0.1667, 0.0694], ["N", 0.5, 0.5, 0.0694], ["N", 0.6667, 0.8333, 0.0694], ["N", 0.5, 0.0, 0.0694], ["N", 0.6667, 0.3333, 0.0694], ["N", 0.8333, 0.6667, 0.0694], ["N", 0.8333, 0.1667, 0.0694], ["Ga", 0.0, 0.5, 0.1113], ["Ga", 0.1667, 0.8333, 0.1113], ["Ga", 0.0, 0.0, 0.1113], ["Ga", 0.1667, 0.3333, 0.1113], ["Ga", 0.3333, 0.6667, 0.1113], ["Ga", 0.3333, 0.1667, 0.1113], ["Ga", 0.5, 0.5, 0.1113], ["Ga", 0.6667, 0.8333, 0.1113], ["Ga", 0.5, 0.0, 0.1113], ["Ga", 0.6667, 0.3333, 0.1113], ["Ga", 0.8333, 0.6667, 0.1113], ["Ga", 0.8333, 0.1667, 0.1113], ["N", 0.1667, 0.6667, 0.125], ["N", 0.3333, 1.0, 0.125], ["N", 0.1667, 0.1667, 0.125], ["N", 0.3333, 0.5, 0.125], ["N", 0.5, 0.8333, 0.125], ["N", 0.5, 0.3333, 0.125], ["N", 0.6667, 0.6667, 0.125], ["N", 0.8333, 1.0, 0.125], ["N", 0.6667, 0.1667, 0.125], ["N", 0.8333, 0.5, 0.125], ["N", 0.0, 0.8333, 0.125], ["N", 1.0, 0.3333, 0.125], ["Ga", 0.1667, 0.6667, 0.1669], ["Ga", 0.3333, 1.0, 0.1669], ["Ga", 0.1667, 0.1667, 0.1669], ["Ga", 0.3333, 0.5, 0.1669], ["Ga", 0.5, 0.8333, 0.1669], ["Ga", 0.5, 0.3333, 0.1669], ["Ga", 0.6667, 0.6667, 0.1669], ["Ga", 0.8333, 1.0, 0.1669], ["Ga", 0.6667, 0.1667, 0.1669], ["Ga", 0.8333, 0.5, 0.1669], ["Ga", 0.0, 0.8333, 0.1669], ["Ga", 1.0, 0.3333, 0.1669], ["N", 0.0, 0.5, 0.1807], ["N", 0.1667, 0.8333, 0.1807], ["N", 0.0, 0.0, 0.1807], ["N", 0.1667, 0.3333, 0.1807], ["N", 0.3333, 0.6667, 0.1807], ["N", 0.3333, 0.1667, 0.1807], ["N", 0.5, 0.5, 0.1807], ["N", 0.6667, 0.8333, 0.1807], ["N", 0.5, 0.0, 0.1807], ["N", 0.6667, 0.3333, 0.1807], ["N", 0.8333, 0.6667, 0.1807], ["N", 0.8333, 0.1667, 0.1807], ["Ga", 0.0, 0.5, 0.2226], ["Ga", 0.1667, 0.8333, 0.2226], ["Ga", 0.0, 0.0, 0.2226], ["Ga", 0.1667, 0.3333, 0.2226], ["Ga", 0.3333, 0.6667, 0.2226], ["Ga", 0.3333, 0.1667, 0.2226], ["Ga", 0.5, 0.5, 0.2226], ["Ga", 0.6667, 0.8333, 0.2226], ["Ga", 0.5, 0.0, 0.2226], ["Ga", 0.6667, 0.3333, 0.2226], ["Ga", 0.8333, 0.6667, 0.2226], ["Ga", 0.8333, 0.1667, 0.2226], ["N", 0.1667, 0.6667, 0.2363], ["N", 0.3333, 1.0, 0.2363], ["N", 0.1667, 0.1667, 0.2363], ["N", 0.3333, 0.5, 0.2363], ["N", 0.5, 0.8333, 0.2363], ["N", 0.5, 0.3333, 0.2363], ["N", 0.6667, 0.6667, 0.2363], ["N", 0.8333, 1.0, 0.2363], ["N", 0.6667, 0.1667, 0.2363], ["N", 0.8333, 0.5, 0.2363], ["N", 0.0, 0.8333, 0.2363], ["N", 1.0, 0.3333, 0.2363], ["H", 0.3333, 1.0, 0.2582], ["H", 0.1667, 0.1667, 0.2582], ["H", 0.3333, 0.5, 0.2582], ["H", 0.5, 0.8333, 0.2582], ["H", 0.6667, 0.6667, 0.2582], ["H", 0.6667, 0.1667, 0.2582], ["H", 0.8333, 0.5, 0.2582], ["H", 0.0, 0.8333, 0.2582], ["H", 1.0, 0.3333, 0.2582], ["O", 0.2039, 0.8469, 0.9645], ["O", 0.0356, 0.9826, 0.9581], ["Ta", 0.7261, 0.7321, 0.9332], ["Ta", 0.1854, 0.9947, 0.9374], ["Ta", 0.3335, 0.0806, 0.7145], ["Ta", 0.8336, 0.0328, 0.888], ["O", 0.31, 0.4881, 0.9025], ["Ta", 0.6661, 0.1412, 0.6657], ["O", 0.932, 0.2243, 0.8251], ["O", 0.0189, 0.4458, 0.7907], ["O", 0.0934, 0.4809, 0.6966], ["Ta", 0.4843, 0.7996, 0.6684], ["O", 0.3393, 0.7609, 0.9092], ["O", 0.1432, 0.3547, 0.642], ["O", 0.1083, 0.728, 0.8072], ["O", 0.9861, 0.1795, 0.6877], ["O", 0.371, 0.5941, 0.8027], ["O", 0.8689, 0.2145, 0.9611], ["N", 0.613, 0.1329, 0.7459], ["O", 0.1583, 0.3702, 0.9557], ["Ta", 0.79, 0.2691, 0.7368], ["O", 0.322, 0.1299, 0.961], ["O", 0.5381, 0.168, 0.7963], ["N", 0.2803, 0.9008, 0.7271], ["O", 0.7768, 0.3967, 0.7627], ["N", 0.99, 0.4972, 0.6421], ["O", 0.539, 0.4986, 0.6386], ["O", 0.6596, 0.3532, 0.9625], ["O", 0.5121, 0.4084, 0.7942], ["O", 0.3474, 0.2114, 0.6379], ["Ta", 0.5516, 0.0064, 0.781], ["O", 0.3082, 0.2529, 0.8457], ["O", 0.1614, 0.8157, 0.6381], ["Ta", 0.3376, 0.1422, 0.8743], ["O", 0.7197, 0.8356, 0.9641], ["O", 0.5156, 0.9797, 0.6413], ["Ta", 0.4828, 0.9439, 0.9226], ["O", 0.2462, 0.6381, 0.7516], ["O", 0.3905, 0.5207, 0.7385], ["N", 0.8487, 0.6775, 0.6396], ["O", 0.2962, 0.9729, 0.8519], ["O", 0.3698, 0.6906, 0.6387], ["O", 0.819, 0.6581, 0.9615], ["Ta", 0.0048, 0.0258, 0.6794], ["O", 0.827, 0.8759, 0.9066], ["O", 0.2045, 0.1084, 0.9047], ["Ta", 0.0213, 0.2649, 0.7905], ["O", 0.8327, 0.3642, 0.9163], ["O", 0.7276, 0.5704, 0.914], ["O", 0.1318, 0.6493, 0.8589], ["O", 0.6272, 0.9765, 0.6863], ["O", 0.0363, 0.6955, 0.6944], ["O", 0.6575, 0.5167, 0.6839], ["O", 0.3872, 0.8812, 0.8023], ["O", 0.8087, 0.5849, 0.8008], ["O", 0.6033, 0.4528, 0.7383], ["Ta", 0.3446, 0.4189, 0.8262], ["O", 0.6337, 0.2916, 0.6409], ["O", 0.9597, 0.2112, 0.9039], ["Ta", 0.3595, 0.535, 0.9408], ["O", 0.6607, 0.0073, 0.9084], ["O", 0.6986, 0.015, 0.7998], ["Ta", 0.1828, 0.7067, 0.721], ["O", 0.3842, 0.0277, 0.911], ["Ta", 0.7929, 0.4821, 0.939], ["Ta", 0.7126, 0.6903, 0.663], ["O", 0.5107, 0.9823, 0.9609], ["Ta", 0.2652, 0.8084, 0.8347], ["Ta", 0.0113, 0.354, 0.6676], ["O", 0.2128, 0.3284, 0.795], ["O", 0.5164, 0.8504, 0.7567], ["Ta", 0.5097, 0.5022, 0.7131], ["O", 0.0198, 0.0167, 0.6404], ["N", 0.3087, 0.6594, 0.9598], ["Ta", 0.4959, 0.326, 0.6601], ["O", 0.9223, 0.2334, 0.7534], ["O", 0.4888, 0.1668, 0.6856], ["O", 0.9661, 0.0686, 0.7913], ["O", 0.7217, 0.0067, 0.8559], ["O", 0.5103, 0.2627, 0.8814], ["N", 0.9887, 0.5297, 0.9579], ["N", 0.8225, 0.1887, 0.643], ["Ta", 0.9708, 0.5823, 0.7852], ["O", 0.4593, 0.4738, 0.963], ["O", 0.1077, 0.8029, 0.9175], ["Ta", 0.8462, 0.0096, 0.8248], ["Ta", 0.2563, 0.603, 0.8776], ["O", 0.5454, 0.673, 0.6889], ["Ta", 0.6653, 0.6286, 0.8064], ["Ta", 0.5584, 0.3052, 0.7696], ["O", 0.5355, 0.5518, 0.8372], ["Ta", 0.9794, 0.3397, 0.9335], ["O", 0.3907, 0.197, 0.7481], ["O", 0.1088, 0.53, 0.91], ["O", 0.0192, 0.6492, 0.7487], ["O", 0.609, 0.6746, 0.7731], ["O", 0.239, 0.4649, 0.85], ["O", 0.7736, 0.8102, 0.821], ["Ta", 0.0094, 0.6684, 0.6557], ["O", 0.844, 0.8411, 0.6863], ["O", 0.7948, 0.2824, 0.695], ["N", 0.1657, 0.0516, 0.698], ["O", 0.336, 0.7444, 0.6931], ["Ta", 0.4163, 0.6592, 0.7662], ["O", 0.388, 0.7583, 0.8542], ["O", 0.6525, 0.8004, 0.6407], ["Ta", 0.1575, 0.6849, 0.9384], ["O", 0.9565, 0.0323, 0.8586], ["O", 0.5434, 0.6771, 0.9242], ["O", 0.3901, 0.3418, 0.693]]}, "structure_after_r2scan": {"lattice_angstrom": [[9.567, 5.524, 0.0], [-9.567, 5.524, 0.0], [0.0, 0.0, 46.673]], "sites_fractional": [["Ga", 0.9977, 0.4969, 0.6015], ["Ga", 0.1677, 0.8325, 0.5994], ["Ga", 0.0015, 0.0019, 0.6007], ["Ga", 0.1648, 0.336, 0.6026], ["Ga", 0.335, 0.6673, 0.6007], ["Ga", 0.3304, 0.1681, 0.599], ["Ga", 0.5051, 0.5008, 0.6018], ["Ga", 0.6648, 0.8326, 0.6007], ["Ga", 0.5006, 0.9971, 0.6012], ["Ga", 0.6657, 0.3293, 0.6012], ["Ga", 0.8336, 0.6678, 0.6], ["Ga", 0.8334, 0.1693, 0.604], ["N", 0.1667, 0.664, 0.5869], ["N", 0.3348, 0.0015, 0.588], ["N", 0.1652, 0.1706, 0.5871], ["N", 0.336, 0.4986, 0.5887], ["N", 0.5009, 0.8334, 0.5864], ["N", 0.5014, 0.3333, 0.5871], ["N", 0.667, 0.6675, 0.587], ["N", 0.8326, 0.0015, 0.5888], ["N", 0.6665, 0.1648, 0.5876], ["N", 0.8301, 0.4978, 0.5875], ["N", 0.0015, 0.8358, 0.5867], ["N", 0.9984, 0.332, 0.5874], ["Ga", 0.1665, 0.6656, 0.5455], ["Ga", 0.3341, 0.0002, 0.5455], ["Ga", 0.166, 0.1678, 0.5455], ["Ga", 0.3335, 0.4993, 0.5463], ["Ga", 0.5002, 0.8334, 0.5452], ["Ga", 0.5011, 0.3341, 0.5454], ["Ga", 0.6665, 0.6667, 0.5454], ["Ga", 0.833, 0.0009, 0.5463], ["Ga", 0.6673, 0.1665, 0.5459], ["Ga", 0.8328, 0.4993, 0.5457], ["Ga", 0.0, 0.8339, 0.5452], ["Ga", 0.9995, 0.3327, 0.546], ["N", 0.0, 0.5, 0.5318], ["N", 0.1667, 0.8333, 0.5318], ["N", 0.0, 0.0, 0.5318], ["N", 0.1667, 0.3333, 0.5318], ["N", 0.3333, 0.6667, 0.5318], ["N", 0.3333, 0.1667, 0.5318], ["N", 0.5, 0.5, 0.5318], ["N", 0.6667, 0.8333, 0.5318], ["N", 0.5, 0.0, 0.5318], ["N", 0.6667, 0.3333, 0.5318], ["N", 0.8333, 0.6667, 0.5318], ["N", 0.8333, 0.1667, 0.5318], ["Ga", 0.0, 0.5, 0.4899], ["Ga", 0.1667, 0.8333, 0.4899], ["Ga", 0.0, 0.0, 0.4899], ["Ga", 0.1667, 0.3333, 0.4899], ["Ga", 0.3333, 0.6667, 0.4899], ["Ga", 0.3333, 0.1667, 0.4899], ["Ga", 0.5, 0.5, 0.4899], ["Ga", 0.6667, 0.8333, 0.4899], ["Ga", 0.5, 0.0, 0.4899], ["Ga", 0.6667, 0.3333, 0.4899], ["Ga", 0.8333, 0.6667, 0.4899], ["Ga", 0.8333, 0.1667, 0.4899], ["N", 0.1667, 0.6667, 0.4761], ["N", 0.3333, 1.0, 0.4761], ["N", 0.1667, 0.1667, 0.4761], ["N", 0.3333, 0.5, 0.4761], ["N", 0.5, 0.8333, 0.4761], ["N", 0.5, 0.3333, 0.4761], ["N", 0.6667, 0.6667, 0.4761], ["N", 0.8333, 1.0, 0.4761], ["N", 0.6667, 0.1667, 0.4761], ["N", 0.8333, 0.5, 0.4761], ["N", 0.0, 0.8333, 0.4761], ["N", 1.0, 0.3333, 0.4761], ["Ga", 0.1667, 0.6667, 0.4342], ["Ga", 0.3333, 1.0, 0.4342], ["Ga", 0.1667, 0.1667, 0.4342], ["Ga", 0.3333, 0.5, 0.4342], ["Ga", 0.5, 0.8333, 0.4342], ["Ga", 0.5, 0.3333, 0.4342], ["Ga", 0.6667, 0.6667, 0.4342], ["Ga", 0.8333, 1.0, 0.4342], ["Ga", 0.6667, 0.1667, 0.4342], ["Ga", 0.8333, 0.5, 0.4342], ["Ga", 0.0, 0.8333, 0.4342], ["Ga", 1.0, 0.3333, 0.4342], ["N", 0.0, 0.5, 0.4205], ["N", 0.1667, 0.8333, 0.4205], ["N", 0.0, 0.0, 0.4205], ["N", 0.1667, 0.3333, 0.4205], ["N", 0.3333, 0.6667, 0.4205], ["N", 0.3333, 0.1667, 0.4205], ["N", 0.5, 0.5, 0.4205], ["N", 0.6667, 0.8333, 0.4205], ["N", 0.5, 0.0, 0.4205], ["N", 0.6667, 0.3333, 0.4205], ["N", 0.8333, 0.6667, 0.4205], ["N", 0.8333, 0.1667, 0.4205], ["Ga", 0.0, 0.5, 0.3786], ["Ga", 0.1667, 0.8333, 0.3786], ["Ga", 0.0, 0.0, 0.3786], ["Ga", 0.1667, 0.3333, 0.3786], ["Ga", 0.3333, 0.6667, 0.3786], ["Ga", 0.3333, 0.1667, 0.3786], ["Ga", 0.5, 0.5, 0.3786], ["Ga", 0.6667, 0.8333, 0.3786], ["Ga", 0.5, 0.0, 0.3786], ["Ga", 0.6667, 0.3333, 0.3786], ["Ga", 0.8333, 0.6667, 0.3786], ["Ga", 0.8333, 0.1667, 0.3786], ["N", 0.1667, 0.6667, 0.3649], ["N", 0.3333, 1.0, 0.3649], ["N", 0.1667, 0.1667, 0.3649], ["N", 0.3333, 0.5, 0.3649], ["N", 0.5, 0.8333, 0.3649], ["N", 0.5, 0.3333, 0.3649], ["N", 0.6667, 0.6667, 0.3649], ["N", 0.8333, 1.0, 0.3649], ["N", 0.6667, 0.1667, 0.3649], ["N", 0.8333, 0.5, 0.3649], ["N", 0.0, 0.8333, 0.3649], ["N", 1.0, 0.3333, 0.3649], ["H", 0.3333, 1.0, 0.343], ["H", 0.1667, 0.1667, 0.343], ["H", 0.3333, 0.5, 0.343], ["H", 0.5, 0.8333, 0.343], ["H", 0.6667, 0.6667, 0.343], ["H", 0.6667, 0.1667, 0.343], ["H", 0.8333, 0.5, 0.343], ["H", 0.0, 0.8333, 0.343], ["H", 1.0, 0.3333, 0.343], ["Ga", 0.9988, 0.5049, 0.998], ["Ga", 0.1675, 0.8323, 0.0034], ["Ga", 0.0028, 0.9986, 0.9968], ["Ga", 0.1651, 0.3391, 0.9979], ["Ga", 0.3338, 0.6727, 0.9991], ["Ga", 0.3332, 0.1644, 0.9991], ["Ga", 0.4986, 0.5009, 0.0007], ["Ga", 0.6705, 0.8351, 0.0016], ["Ga", 0.5039, 0.9986, 0.0012], ["Ga", 0.6646, 0.3339, 0.0022], ["Ga", 0.8325, 0.6684, 0.001], ["Ga", 0.8365, 0.1709, 0.9999], ["N", 0.1655, 0.6642, 0.0145], ["N", 0.3373, 0.0009, 0.0144], ["N", 0.1667, 0.1706, 0.0114], ["N", 0.3317, 0.5025, 0.013], ["N", 0.5023, 0.8313, 0.0149], ["N", 0.496, 0.3325, 0.0136], ["N", 0.6652, 0.6643, 0.0147], ["N", 0.8401, 0.0053, 0.0128], ["N", 0.6689, 0.1687, 0.0138], ["N", 0.8334, 0.5016, 0.0141], ["N", 0.9993, 0.8346, 0.0141], ["N", 0.002, 0.34, 0.0132], ["Ga", 0.1663, 0.6651, 0.0558], ["Ga", 0.3345, 0.0008, 0.0559], ["Ga", 0.1662, 0.1674, 0.0543], ["Ga", 0.3325, 0.5003, 0.055], ["Ga", 0.4998, 0.8322, 0.056], ["Ga", 0.4988, 0.3332, 0.0556], ["Ga", 0.6663, 0.666, 0.056], ["Ga", 0.8353, 0.0013, 0.055], ["Ga", 0.6673, 0.1667, 0.0557], ["Ga", 0.8345, 0.5008, 0.0557], ["Ga", 0.9992, 0.8339, 0.0557], ["Ga", 0.001, 0.3351, 0.055], ["N", 0.0, 0.5, 0.0694], ["N", 0.1667, 0.8333, 0.0694], ["N", 0.0, 0.0, 0.0694], ["N", 0.1667, 0.3333, 0.0694], ["N", 0.3333, 0.6667, 0.0694], ["N", 0.3333, 0.1667, 0.0694], ["N", 0.5, 0.5, 0.0694], ["N", 0.6667, 0.8333, 0.0694], ["N", 0.5, 0.0, 0.0694], ["N", 0.6667, 0.3333, 0.0694], ["N", 0.8333, 0.6667, 0.0694], ["N", 0.8333, 0.1667, 0.0694], ["Ga", 0.0, 0.5, 0.1113], ["Ga", 0.1667, 0.8333, 0.1113], ["Ga", 0.0, 0.0, 0.1113], ["Ga", 0.1667, 0.3333, 0.1113], ["Ga", 0.3333, 0.6667, 0.1113], ["Ga", 0.3333, 0.1667, 0.1113], ["Ga", 0.5, 0.5, 0.1113], ["Ga", 0.6667, 0.8333, 0.1113], ["Ga", 0.5, 0.0, 0.1113], ["Ga", 0.6667, 0.3333, 0.1113], ["Ga", 0.8333, 0.6667, 0.1113], ["Ga", 0.8333, 0.1667, 0.1113], ["N", 0.1667, 0.6667, 0.125], ["N", 0.3333, 1.0, 0.125], ["N", 0.1667, 0.1667, 0.125], ["N", 0.3333, 0.5, 0.125], ["N", 0.5, 0.8333, 0.125], ["N", 0.5, 0.3333, 0.125], ["N", 0.6667, 0.6667, 0.125], ["N", 0.8333, 1.0, 0.125], ["N", 0.6667, 0.1667, 0.125], ["N", 0.8333, 0.5, 0.125], ["N", 0.0, 0.8333, 0.125], ["N", 1.0, 0.3333, 0.125], ["Ga", 0.1667, 0.6667, 0.1669], ["Ga", 0.3333, 1.0, 0.1669], ["Ga", 0.1667, 0.1667, 0.1669], ["Ga", 0.3333, 0.5, 0.1669], ["Ga", 0.5, 0.8333, 0.1669], ["Ga", 0.5, 0.3333, 0.1669], ["Ga", 0.6667, 0.6667, 0.1669], ["Ga", 0.8333, 1.0, 0.1669], ["Ga", 0.6667, 0.1667, 0.1669], ["Ga", 0.8333, 0.5, 0.1669], ["Ga", 0.0, 0.8333, 0.1669], ["Ga", 1.0, 0.3333, 0.1669], ["N", 0.0, 0.5, 0.1807], ["N", 0.1667, 0.8333, 0.1807], ["N", 0.0, 0.0, 0.1807], ["N", 0.1667, 0.3333, 0.1807], ["N", 0.3333, 0.6667, 0.1807], ["N", 0.3333, 0.1667, 0.1807], ["N", 0.5, 0.5, 0.1807], ["N", 0.6667, 0.8333, 0.1807], ["N", 0.5, 0.0, 0.1807], ["N", 0.6667, 0.3333, 0.1807], ["N", 0.8333, 0.6667, 0.1807], ["N", 0.8333, 0.1667, 0.1807], ["Ga", 0.0, 0.5, 0.2226], ["Ga", 0.1667, 0.8333, 0.2226], ["Ga", 0.0, 0.0, 0.2226], ["Ga", 0.1667, 0.3333, 0.2226], ["Ga", 0.3333, 0.6667, 0.2226], ["Ga", 0.3333, 0.1667, 0.2226], ["Ga", 0.5, 0.5, 0.2226], ["Ga", 0.6667, 0.8333, 0.2226], ["Ga", 0.5, 0.0, 0.2226], ["Ga", 0.6667, 0.3333, 0.2226], ["Ga", 0.8333, 0.6667, 0.2226], ["Ga", 0.8333, 0.1667, 0.2226], ["N", 0.1667, 0.6667, 0.2363], ["N", 0.3333, 1.0, 0.2363], ["N", 0.1667, 0.1667, 0.2363], ["N", 0.3333, 0.5, 0.2363], ["N", 0.5, 0.8333, 0.2363], ["N", 0.5, 0.3333, 0.2363], ["N", 0.6667, 0.6667, 0.2363], ["N", 0.8333, 1.0, 0.2363], ["N", 0.6667, 0.1667, 0.2363], ["N", 0.8333, 0.5, 0.2363], ["N", 0.0, 0.8333, 0.2363], ["N", 1.0, 0.3333, 0.2363], ["H", 0.3333, 1.0, 0.2582], ["H", 0.1667, 0.1667, 0.2582], ["H", 0.3333, 0.5, 0.2582], ["H", 0.5, 0.8333, 0.2582], ["H", 0.6667, 0.6667, 0.2582], ["H", 0.6667, 0.1667, 0.2582], ["H", 0.8333, 0.5, 0.2582], ["H", 0.0, 0.8333, 0.2582], ["H", 1.0, 0.3333, 0.2582], ["O", 0.169, 0.8195, 0.9645], ["O", 0.0414, 0.9805, 0.9584], ["Ta", 0.7039, 0.7171, 0.9333], ["Ta", 0.1896, 0.9797, 0.9385], ["Ta", 0.3283, 0.0597, 0.7146], ["Ta", 0.8108, 0.0118, 0.8876], ["O", 0.3177, 0.469, 0.9017], ["Ta", 0.6565, 0.1353, 0.6658], ["O", 0.9182, 0.2037, 0.8244], ["O", 0.002, 0.4232, 0.7909], ["O", 0.0815, 0.4851, 0.6962], ["Ta", 0.4779, 0.7896, 0.6696], ["O", 0.3154, 0.7168, 0.9055], ["O", 0.1429, 0.358, 0.6417], ["O", 0.0763, 0.694, 0.8057], ["O", 0.0008, 0.194, 0.6888], ["O", 0.4196, 0.5753, 0.7962], ["O", 0.8712, 0.2092, 0.9613], ["N", 0.5821, 0.1064, 0.7455], ["O", 0.1711, 0.3797, 0.9571], ["Ta", 0.7633, 0.2488, 0.7381], ["O", 0.3235, 0.1251, 0.9605], ["O", 0.4836, 0.1067, 0.7966], ["N", 0.261, 0.8764, 0.7278], ["O", 0.7505, 0.3562, 0.7697], ["N", 0.9851, 0.4981, 0.642], ["O", 0.546, 0.493, 0.6412], ["O", 0.6599, 0.3511, 0.9628], ["O", 0.4885, 0.3761, 0.7909], ["O", 0.329, 0.2017, 0.6382], ["Ta", 0.5217, 0.9657, 0.7788], ["O", 0.3065, 0.2206, 0.8403], ["O", 0.1562, 0.8142, 0.6386], ["Ta", 0.309, 0.0921, 0.8675], ["O", 0.7134, 0.8275, 0.9643], ["O", 0.5166, 0.9835, 0.6405], ["Ta", 0.4771, 0.8753, 0.9307], ["O", 0.2285, 0.6144, 0.752], ["O", 0.3787, 0.5056, 0.7302], ["N", 0.8465, 0.6827, 0.6407], ["O", 0.2534, 0.9161, 0.8486], ["O", 0.3651, 0.6872, 0.639], ["O", 0.8136, 0.6518, 0.9612], ["Ta", 0.0164, 0.0399, 0.6787], ["O", 0.8118, 0.8562, 0.9071], ["O", 0.2046, 0.0663, 0.9017], ["Ta", 0.0058, 0.2452, 0.7893], ["O", 0.8168, 0.3516, 0.9158], ["O", 0.7017, 0.5531, 0.9149], ["O", 0.1123, 0.5958, 0.8553], ["O", 0.6156, 0.9713, 0.6869], ["O", 0.0278, 0.6987, 0.695], ["O", 0.7022, 0.5728, 0.6937], ["O", 0.3602, 0.8197, 0.7986], ["O", 0.7855, 0.5766, 0.7977], ["O", 0.5925, 0.3778, 0.7353], ["Ta", 0.3469, 0.3899, 0.8222], ["O", 0.629, 0.2886, 0.6415], ["O", 0.9402, 0.1911, 0.903], ["Ta", 0.3479, 0.5292, 0.9393], ["O", 0.6446, 0.9734, 0.9093], ["O", 0.6743, 0.0023, 0.7988], ["Ta", 0.1637, 0.6821, 0.7197], ["O", 0.3514, 0.9391, 0.9249], ["Ta", 0.7878, 0.4803, 0.939], ["Ta", 0.7208, 0.7108, 0.6658], ["O", 0.5426, 0.9745, 0.9643], ["Ta", 0.2355, 0.7584, 0.8308], ["Ta", 0.0097, 0.3541, 0.6665], ["O", 0.1999, 0.3172, 0.7927], ["O", 0.5163, 0.8225, 0.7529], ["Ta", 0.553, 0.5084, 0.7205], ["O", 0.0216, 0.0239, 0.6397], ["N", 0.3279, 0.6854, 0.9578], ["Ta", 0.4794, 0.312, 0.6601], ["O", 0.8957, 0.2106, 0.753], ["O", 0.4802, 0.1523, 0.6848], ["O", 0.9467, 0.0483, 0.7905], ["O", 0.7065, 0.0005, 0.8552], ["O", 0.4805, 0.1646, 0.8775], ["N", 0.985, 0.5181, 0.956], ["N", 0.8244, 0.1926, 0.6445], ["Ta", 0.9369, 0.5465, 0.7836], ["O", 0.4825, 0.5088, 0.9605], ["O", 0.0761, 0.7711, 0.9155], ["Ta", 0.8239, 0.9914, 0.8237], ["Ta", 0.2485, 0.5703, 0.8749], ["O", 0.5446, 0.6763, 0.6875], ["Ta", 0.6349, 0.608, 0.8], ["Ta", 0.5225, 0.2515, 0.7704], ["O", 0.5368, 0.5187, 0.8346], ["Ta", 0.9613, 0.3287, 0.9311], ["O", 0.3529, 0.1586, 0.7498], ["O", 0.1031, 0.5006, 0.91], ["O", 0.9903, 0.6043, 0.7471], ["O", 0.6079, 0.6216, 0.7575], ["O", 0.2486, 0.4372, 0.8476], ["O", 0.7251, 0.7918, 0.8125], ["Ta", 0.0039, 0.6687, 0.6563], ["O", 0.8509, 0.8659, 0.6872], ["O", 0.7768, 0.2705, 0.697], ["N", 0.1727, 0.0478, 0.6963], ["O", 0.3271, 0.7323, 0.6939], ["Ta", 0.401, 0.6311, 0.7589], ["O", 0.3701, 0.7211, 0.851], ["O", 0.653, 0.8062, 0.6406], ["Ta", 0.1529, 0.6799, 0.9338], ["O", 0.923, 0.9885, 0.8568], ["O", 0.5299, 0.7016, 0.9231], ["O", 0.4248, 0.3623, 0.6938]]}, "definitions": "The barrier for holes is the channel's valence edge less the insulator's, and that for electrons is the insulator's conduction edge less the channel's. By our own rule, the glass's valence edge passes over one filled level for every 20 anions, which in oxides usually puts it 0.2 to 0.7 eV under the highest, and with nitrogen can put it further. Its conduction edge passes over up to as many empty levels that are spread over fewer than ten atoms.", "run_times": ["r²SCAN and HSE06 on the channel's crystal (4 atoms): 11 s on 16 vCPUs (Intel Xeon).", "melt, quench and vibrations of the glass with PET-MAD, 6 runs (98 atoms): 808 to 2,066 s each on 4 vCPUs (AMD EPYC, Intel Xeon).", "r²SCAN relaxation of the glass in the DFT code, 6 runs (98 atoms): 106 to 384 s each on 16 vCPUs (AMD EPYC).", "levels of the glass in the DFT code, once with HSE06 and twice with dielectric-dependent PBE0, 6 runs (98 atoms): 179 to 394 s each on 16 vCPUs (AMD EPYC).", "melt and quench of the insulator on the channel with PET-MAD, 10 runs (278 atoms): 746 to 6,553 s each on 16 vCPUs (AMD EPYC, Intel Xeon).", "r²SCAN relaxation of the stack in the DFT code, 10 runs (368 atoms): 417 to 1,246 s each on 16 vCPUs (AMD EPYC, Intel Xeon)."]}